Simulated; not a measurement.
{"formula": "MnInO3", "space_group": "P6_3/mmc", "property": "surface energy and band edges", "of": {"face": "(1 0 -1 1)", "termination": "half a plane of In, with 2 O at 0.72 Å beneath it as cut"}, "method": {"name": "r²SCAN+U (U = 1.7 eV on Mn) on a slab, with HSE06 for the band edges that are marked so", "program": "dft", "known_error": "Magnets with a gap are untested, and on ten faces of other crystals ionisation energies were on average 0.8 eV too low in r²SCAN and 0.4 eV off in HSE06, and up to 1.7 and 1.1 too low. No slab in those tests had a U."}, "notes": ["The slab was started in the crystal's magnetic order, and no other was tried at the face.", "The moments are sizes, for each element's outermost atoms, however deep those lie. Each is within a sphere whose radius is about 0.4 of its atom's shortest bond, so a change in that bond at the face changes the value by that alone.", "The cut leaves half of one plane on each side, and a face that ends in a whole plane can have very different values.", "The cut breaks 12.3 In–O (2.19 to 2.20 Å) and 4.9 Mn–O (1.97 Å) bonds per nm², for the two new faces together.", "In the slab's middle, the orbitals that have a U started from the crystal's own filling. Near its faces they went on from a thinner slab's, which had started from that too. The free atoms were slightly shaken. The outer ions' other fillings weren't searched, and one may lie lower.", "The slab is bare and stoichiometric. A learned potential (PET-OMat) chose its cut and starting positions, from which r²SCAN+U relaxed it, with its middle held. A reconstruction may have been missed.", "The remaining notes are on the crystal's structure and ground state.", "Another structure of this formula, one from the Materials Project in space group P6_3cm, lies 6 meV per atom below the crystal.", "A real form can lie above another if it is made at high pressure or temperature. DFT can also misrank two forms, as r²SCAN puts rutile above anatase, and hcp Co above bcc.", "In our tests on oxides, the gap in r²SCAN with a U missed measured ones by 0.5 eV on average, and was about as often too wide as too narrow.", "r²SCAN+U can choose the wrong magnetic order, or give one to a crystal that really has none."], "caution": "Some of these results are doubtful; see the notes after them.", "structure": {"cell": {"a": 3.403, "c": 11.599}, "sites": [["Mn", "2c", "1/3", "2/3", 0.25], ["In", "2a", 0, 0, 0], ["O", "2b", 0, 0, 0.25], ["O", "4f", "1/3", "2/3", 0.0852]], "relaxed_in": "r²SCAN+U (U = 1.7 eV on Mn)", "starting_structure": "a calculated one from the Materials Project", "slab": {"atoms": 120, "thickness_A": 17.2, "surface_cell": {"a": 6.79, "b": 12.09, "gamma": 81.8}}}, "values": {"surface_energy_J_per_m2": 1.28, "ionisation_energy_eV": 4.73, "electron_affinity_eV": 3.98, "ionisation_energy_hse06_eV": 5.35, "electron_affinity_hse06_eV": 3.34, "gap_at_face_eV": 0.75, "tensile_surface_stress_averaged_over_directions_N_per_m": 0.0, "outer_atoms_move_out_from_slab_middle_A": {"In": -0.51}, "moment_within_spheres_of_topmost_atoms_μB": {"Mn": 3.15}, "their_moment_within_spheres_in_the_crystal_μB": {"Mn": 3.25}}, "ground_state": {"method": "r²SCAN+U", "program": "dft", "energy_above_hull_meV_per_atom": 7, "magnetic_order": "antiferromagnetic", "kind_of_order_is_decided_in_this_method": false}, "notes_on_the_results": {"notes": ["Relaxing forms new In–O bonds of 2.11 Å in place of severed ones.", "In HSE06 the crystal and the slab may have their open shells in different states, so its band edges are less sure.", "The remaining notes are on the crystal's structure and ground state.", "The magnetic order is undecided, since the states that were compared may fill their orbitals differently.", "In rougher runs, whose k-points may differ, another magnetic order lies only 1.0 meV per Mn below the one that is given, and has a gap in r²SCAN+U that is about 0.4 eV wider.", "In its magnetic order, a distortion strains the crystal by up to 0.6%, which is averaged out in the structure that is given."]}, "run_times": {"this_property": ["The learned potential PET-OMat, first guess at the structure, which DFT may not use (20 atoms): 10 s on 4 vCPUs (AMD EPYC).", "The learned potential PET-OMat, screening and relaxations of candidate slabs, 4 runs: from 61 s (at most 96 atoms, 1 face) to 10 min (at most 200 atoms, 6 faces) on 16 vCPUs (AMD EPYC), summing to 19 min.", "r²SCAN+U relaxation in a fixed cell, 11 runs (spin-polarised): from 69 s (20 atoms, 135 k-points, 5 steps) to 8.1 min (20 atoms, 960 k-points, 5 steps) on 16 vCPUs (AMD EPYC), summing to 46 min.", "r²SCAN+U single point, 15 runs (spin-polarised): from 9 s (20 atoms, 135 k-points) to 8.2 min (40 atoms, 160 k-points, cell with vacuum) on 16 vCPUs (AMD EPYC), summing to 41 min.", "r²SCAN+U single point with band energies, 3 runs (spin-polarised): from 11 s (20 atoms, 135 k-points, bands at 1 k-point) to 10 min (120 atoms, 15 k-points, bands at 17 k-points, cell with vacuum) on 16 vCPUs (AMD EPYC), summing to 20 min.", "r²SCAN+U single point with band energies (20 atoms, 30 k-points, bands at 1 k-point, spin-polarised): 19 s on 4 vCPUs (AMD EPYC).", "HSE06 single point with band energies (20 atoms, 30 k-points, bands at 1 k-point, spin-polarised): 34 s on 16 vCPUs (AMD EPYC).", "HSE06 single point, unfinished (80 atoms, 6 k-points, spin-polarised, cell with vacuum): 10 h on 32 vCPUs (AMD EPYC).", "HSE06 single point (20 atoms, 24 k-points, spin-polarised, cell with vacuum): 26 min on 16 vCPUs (AMD EPYC).", "HSE06 single point (80 atoms, 6 k-points, spin-polarised, cell with vacuum): 1.7 h on 32 vCPUs (AMD EPYC).", "Together these used 416 vCPU-hours.", "These runs were for 3 cuts of its faces together."]}}